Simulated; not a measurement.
{"formula": "Y2Ir4ZnSi3", "space_group": "P-4m2", "property": "optical response and colour of a metal", "method": {"name": "r²SCAN", "program": "dft", "known_error": "In our tests on 21 metals, its reflectance near 633 nm missed the measured one by 4 percentage points in the median, but by 19 to 28 in copper, TiN and AuAl₂, and in an earlier test by 38 in VN."}, "notes": ["The spectrum is that of independent particles, without local fields or spin–orbit coupling. The free electrons' damping isn't calculated, but taken as 0.1 eV. The transitions between bands are smeared by 0.1 eV, and their lifetimes, which would smooth peaks and dips, are left out.", "A reflectance is a flat surface's at normal incidence, and the colour is that of its mirror reflection in daylight. They and ε are means over polarisations. The film is free-standing and has that mean ε, and the sunlight is AM1.5G. The sphere is far smaller than the wavelength, and a value for a range is a mean over photon energy.", "The lowest plasmon is taken as the first energy at which ε₁ rises through zero with an ε₂ under 2, or under 5 if that zero is sharp. The strongest peak of energy loss can lie far higher. Over 8 eV ε₁ often grazes zero, so the plasmon can be many eV wide, and another zero could have counted. Its energy hasn't been tested against measurement."], "structure": {"cell": {"a": 4.101, "c": 9.961}, "sites": [["Y", "2g", 0, 0.5, 0.2514], ["Ir", "1a", 0, 0, 0], ["Ir", "1b", 0.5, 0.5, 0], ["Ir", "2g", 0, 0.5, 0.637], ["Zn", "1c", 0.5, 0.5, 0.5], ["Si", "1d", 0, 0, 0.5], ["Si", "2g", 0, 0.5, 0.8719]], "relaxed_in": "r²SCAN", "starting_structure": "a calculated one from the Alexandria database"}, "values": {"unscreened_plasma_energy_of_free_electrons_eV": 3.9, "least_unscreened_plasma_energy_over_polarisations_eV": 3.15, "polarisation_of_plasmon_and_onset": "across c", "lowest_plasmon_eV": 19.16, "interband_onset_eV": null, "reflectance_percent": {"450 nm": 53, "550 nm": 53, "633 nm": 52, "650 nm": 52}, "permittivity_at_633_nm": {"ε1": 4.1, "ε2": 21}, "interband_ε2": {"0.5 eV": 49, "0.75 eV": 31, "1 eV": 33, "1.25 eV": 18, "1.5 eV": 20, "2 eV": 21, "3 eV": 11, "5 eV": 7.3}, "colour_CIELAB": {"L*": 78, "a*": -1, "b*": 1, "C*": 2}, "sunlight_absorbed_by_an_opaque_piece_percent": 45, "daylight_through_a_10_nm_film_percent": 22, "width_of_hyperbolic_range_eV": 0.0, "absorption_of_a_small_sphere_in_water_um2_per_um3": {"400 to 700 nm": 16, "700 to 1350 nm": 5.8}, "mean_interband_ε2_from_800_to_2500_nm": 29}, "ground_state": {"method": "r²SCAN", "program": "dft", "energy_above_hull_meV_per_atom": 13, "magnetic_order": "none"}, "notes_on_the_results": {"notes": ["The free electrons' plasma energy is 3.90 eV (4.2 across c and 3.2 along c). The plasmon is given for light polarised across c, where the crystal conducts best. That polarisation's ε₁ first rises through zero at 1.00 eV, but with an ε₂ of 20 that is too damped to count as a plasmon. The lowest zero that is sharp, or has little loss, is the plasmon at 19.16 eV.", "For light polarised across c, the ε₂ of the transitions between bands is already over 1 at 0.3 eV, the lowest energy that is looked at, so no onset is given. A clear window, in which it stays under 1 just above the plasmon, is looked for only where the plasmon lies under 5 eV.", "At 633 nm, by axis, ε is 6.3 + 21i across c and −0.28 + 22i along c. Depending on the polarisation, it reflects 51% across c and 55% along c, a contrast of 4 points.", "The absorption of a small sphere of it in water has no strong, clear peak between 0.5 and 5 eV, but rises to 50 μm² per μm³ by 5 eV. The sphere's plasmon needs ε₁ near −3.5 and a small ε₂.", "From 6.66 eV to 7.67 eV, ε₁ is negative for one polarisation and positive for another, and that is the widest of several such stretches. But to count as hyperbolic it has to be larger in size than ε₂ in both, and no such range is 0.05 eV wide. Within that stretch it comes nearest at 7.48 eV, where ε is 0.41 + 6.6i across c and −0.40 + 5.9i along c."]}, "run_times": {"this_property": ["r²SCAN single point with independent-particle optics (10 atoms, 384 k-points, 192-point k-mesh for the optics, 142 bands, k·p interpolation between the k-points): 47 s on 4 vCPUs (AMD EPYC)."]}}